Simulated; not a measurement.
{"formula": "Pd5Zn", "space_group": "C2/m", "property": "relaxed structure and formation energy", "method": {"name": "r²SCAN", "program": "dft", "known_error": "On alloys and other crystals with few anions or none in our tests, it missed measured formation enthalpies by 0.05 eV per atom and volumes by 1.5% on average. Its competing phases and elements may have used any of our builds. Put on one zero, their energies agreed within 0.13 meV per atom in nine of ten, but about one magnetic run in fifty ended in another state."}, "notes": ["A learned potential took the relaxation's first steps, and DFT finished it. No distortion of lower symmetry was looked for, except any that an order of spins or orbitals brings, so the crystal may be unstable against one.", "The hull is built from a list of measured and predicted phases of these elements, in the same method. Most of those were relaxed by a learned potential and then loosely by DFT, which in a few left the potential's cell as it was.", "In our tests the cohesive energies of 22 transition metals missed by 0.4 eV per atom on average, and a compound carries its elements' errors in proportion.", "The states at the Fermi level are averaged over about 0.1 eV.", "A label such as Pd1 counts that element's sites, in the structure's order.", "The formation energy is relative to fcc Pd (ferromagnetic in r²SCAN, unlike the real metal; the moments lower that metal by about 10 meV per Pd atom) and hcp Zn."], "structure": {"cell": {"a": 11.78, "b": 2.787, "c": 5.508, "beta": 103.73}, "sites": [["Pd", "2a", 0, 0, 0], ["Pd", "4i", 0.3367, 0, 0.6645], ["Pd", "4i", 0.3372, 0, 0.1741], ["Zn", "2c", 0, 0, 0.5]], "relaxed_in": "r²SCAN", "before_relaxation": {"source": "a calculated one from the Open Quantum Materials Database", "space_group": "C2/m", "cell": {"a": 11.979, "b": 2.812, "c": 5.559, "beta": 103.54}, "sites": [["Pd", "2a", 0, 0, 0], ["Pd", "4i", 0.3361, 0, 0.6651], ["Pd", "4i", 0.3368, 0, 0.1739], ["Zn", "2c", 0, 0, 0.5]]}}, "values": {"formation_energy_eV_per_atom": -0.227, "energy_above_hull_meV_per_atom": 17, "cohesive_energy_eV_per_atom": 3.89, "band_gap_eV": 0.0, "states_at_fermi_level_per_eV_per_atom": 1.2, "unenhanced_sommerfeld_coefficient_mJ_per_K2_per_mol_of_atoms": 2.84, "density_g_per_cm3": 11.3, "volume_Å3_per_atom": 14.64, "magnetic_order": "none", "dimensions_of_bonding": 3, "is_polar": false, "nearest_neighbours_Å": {"Pd–Zn": 2.68, "Pd–Pd": 2.7}, "neighbours": {"Pd1": "10 Pd (4 at 2.71, 4 at 2.72 and 2 at 2.79 Å) and 2 Zn at 2.75 Å [cuboctahedron]", "Pd2": "2 Zn at 2.70 Å and 10 Pd at 2.70 to 2.81 Å [cuboctahedron]", "Pd3": "2 Zn at 2.68 Å and 10 Pd at 2.70 to 2.82 Å [cuboctahedron]", "Zn": "10 Pd (4 at 2.68, 4 at 2.70 and 2 at 2.75 Å) and 2 Zn at 2.79 Å [cuboctahedron]"}, "lowest_mixture_of_other_formulas": [{"formula": "Pd8Zn", "space_group": "I4/mmm", "share_of_atoms": 0.75, "formation_energy_eV_per_atom": -0.166, "structure_is_from": "OQMD"}, {"formula": "Pd2Zn", "space_group": "Pnma", "share_of_atoms": 0.25, "formation_energy_eV_per_atom": -0.48, "structure_is_from": "the Materials Project"}], "energy_above_that_mixture_meV_per_atom": 17}, "notes_on_the_results": {"notes": ["Another structure of this formula, one from OQMD in space group Cmmm, lies 14 meV per atom below the crystal. That structure has a formation energy of −0.240 eV per atom and 14.6 Å³ per atom, and is listed with 6 atoms in its primitive cell. On its own mesh of k-points, that structure's gap is zero in r²SCAN.", "No lower state came from starting with parallel or opposed spins. The first, coarse run had moments, which died in the relaxation."]}, "run_times": {"relaxation_and_ground_state": ["The learned potential PET-MAD, first guess at the structure, which DFT may not use (6 atoms): 14 s on 4 vCPUs (Intel Xeon).", "r²SCAN single point, 11 runs (6 atoms): from 9 s (392 k-points, light settings) to 54 s (405 k-points, spin-polarised, light settings) on 4 vCPUs (Intel Xeon), summing to 4.7 min.", "r²SCAN single point (12 atoms, 196 k-points, spin-polarised, light settings): 10 s on 16 vCPUs (Intel Xeon).", "r²SCAN relaxation, 3 runs (6 atoms, 5 steps): from 11 s (972 k-points) to 24 s (525 k-points, spin-polarised) on 16 vCPUs, summing to 51 s.", "r²SCAN single point with band energies (6 atoms, 525 k-points, bands at 614 k-points): 12 s on 16 vCPUs (Intel Xeon).", "Together these used 39 vCPU-minutes."]}}